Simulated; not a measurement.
{"formula": "Li7Ba2CuN4", "space_group": "Imm2", "property": "orbital make-up of the electronic states", "method": {"name": "r²SCAN, with Löwdin's projections of the states", "program": "our DFT code", "known_error": "In our tests on 61 crystals, our DFT code and VASP agreed within 0.05 eV on a centre and 1 point on a share nine times in ten, but another choice of orbitals often changes a share by 10 to 60% of itself, and typically moves a centre by 0.1 eV, or by 0.3 for an early metal's d and 0.7 for a metal's p."}, "notes": ["Our DFT code projects the states on free atoms' orbitals, made orthogonal by Löwdin's method, and our own script averages over energy, so counts and shares are approximate.", "A shell's centre is the mean energy of the middle 80% of its filled states, over all its element's atoms, and its marks are the means around their 10% and 90% points. Its count includes its share of the bonds, so a formally empty shell has one too.", "What a shell has below the lowest energy that is counted, as in the 2s bands of N, O and F, is left out, so its count can be short.", "Energies are from the valence-band top, and states are counted down to −12 eV, or −17 for Ba 5p. A shell may have gaps between its marks, so its centre is a mean and needn't be a level. Weight in a distant band can pull a mark far out, and the centre too.", "The shares of the highest filled and the lowest empty state are means over any states that are degenerate with them. Those within 0.3 eV can differ, since a flatter band nearby can outweigh that state.", "The empty d shell of Ba is projected on for the shares, and not for the counts.", "The d shell of Ba is wide enough to take in part of the neighbours' states, so its weight in the filled states can be too high.", "These states are calculated without spin–orbit coupling, which would split Ba 5p."], "caution": "Some of these results are doubtful; see the notes after them.", "values": {"filled_shells": {"Ba 5p": {"electrons_per_atom": 5.9, "centre_eV": -12.87, "lower_mark_eV": -14.0, "upper_mark_eV": -11.6}, "Cu 3d": {"electrons_per_atom": 9.6, "centre_eV": -2.83, "lower_mark_eV": -4.1, "upper_mark_eV": -1.4}, "N 2p": {"electrons_per_atom": 4.8, "centre_eV": -1.56, "lower_mark_eV": -3.5, "upper_mark_eV": -0.7}}, "shares_within_0.3_eV_of_the_valence_band_top_percent": {"N 2p": 57, "Cu 3d": 31, "Ba 5d": 6, "the rest": 6}, "shares_within_0.3_eV_of_the_conduction_band_bottom_percent": {"Ba 5d": 39, "N 2p": 13, "Cu 3d": 4, "the rest": 44}, "shares_of_the_highest_filled_state_percent": {"N 2p": 59, "Cu 3d": 34, "Ba 5d": 5, "the rest": 3}, "shares_of_the_lowest_empty_state_percent": {"Ba 5d": 17, "Cu 3d": 12, "N 2p": 2, "the rest": 69}}, "structure": {"cell": {"a": 3.735, "b": 3.849, "c": 28.437}, "sites": [["Li", "2a", 0, 0, 0], ["Li", "2a", 0, 0, 0.1543], ["Li", "2a", 0, 0, 0.4731], ["Li", "2a", 0, 0, 0.6781], ["Li", "2b", 0, 0.5, 0.4035], ["Li", "2b", 0, 0.5, 0.7207], ["Li", "2b", 0, 0.5, 0.93], ["Ba", "2a", 0, 0, 0.5766], ["Ba", "2b", 0, 0.5, 0.8267], ["Cu", "2b", 0, 0.5, 0.2502], ["N", "2a", 0, 0, 0.3972], ["N", "2a", 0, 0, 0.7527], ["N", "2b", 0, 0.5, 0.0038], ["N", "2b", 0, 0.5, 0.6463]], "relaxed_in": "r²SCAN", "starting_structure": "a calculated one, made by putting other elements into a structure from the Materials Project or the Crystallography Open Database and relaxing it with the learned potential PET-OMat"}, "ground_state": {"method": "r²SCAN", "program": "our DFT code", "energy_above_hull_meV_per_atom": 10, "magnetic_order": "none"}, "notes_on_the_results": {"notes": ["The highest energy at which Ba 5p holds most of the states is −12.23 eV, with no empty range between that and the next filled states.", "The rest of the states lies in shells that aren't named, such as most elements' outer s, or in no orbital, as between the atoms. At the conduction-band bottom it is so large that the named shells are a poor description. Most metals' empty p shells aren't projected on, so their neighbours' counts and shares take in part of that weight.", "The remaining notes are on the crystal's structure and ground state.", "At its size, the gap in r²SCAN is typically 20 to 40% too narrow, by our tests, and can be under half the real one."]}, "run_times": {"this_property": ["Our DFT code, r²SCAN single point with density of states, 2 runs (14 atoms, 8×8×8 k-mesh, 15×15×15 k-mesh for the density of states): 38 to 66 s each on 16 vCPUs (AMD EPYC).", "Of these, the runs added for the analysis of the shells (methods run: r²SCAN) used 18 vCPU-minutes.", "Of these, the runs added for the analysis of the band edges (methods run: r²SCAN) used 10 vCPU-minutes.", "A calculation may also rest on runs that weren't added for it."]}}